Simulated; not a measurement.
{"formula": "ScV2O4", "space_group": "I4_1/amd", "property": "relaxed structure and formation energy", "method": {"name": "r²SCAN", "program": "dft", "known_error": "On oxides and halides in our tests, it missed measured formation enthalpies by 0.07 eV per atom and volumes by 1% on average. Its competing phases and elements may have used any of our builds. Put on one zero, their energies agreed within 0.13 meV per atom in nine of ten, but about one magnetic run in fifty ended in another state."}, "notes": ["A learned potential took the relaxation's first steps, and DFT finished it. No distortion of lower symmetry was looked for, except any that an order of spins or orbitals brings, so the crystal may be unstable against one.", "The hull is built from a list of measured and predicted phases of these elements, in the same method. Most of those were relaxed by a learned potential and then loosely by DFT, which in a few left the potential's cell as it was.", "In our tests the cohesive energies of 22 transition metals missed by 0.4 eV per atom on average, and a compound carries its elements' errors in proportion.", "The formation energy is relative to hcp Sc (ferromagnetic in r²SCAN, unlike the real metal; the moments lower that metal by about 40 meV per Sc atom), bcc V and O₂ molecules.", "Our list of phases has no other structure of this formula, so none was compared.", "Without a U, r²SCAN can turn an insulating oxide or halide with moments into a metal.", "r²SCAN can give a metal moments that are too large, or that the real one lacks, and can choose the wrong order."], "caution": "Some of these results are doubtful; see the notes after them.", "structure": {"origin_choice": 2, "cell": {"a": 5.984, "c": 8.796}, "sites": [["Sc", "4a", 0, 0.75, 0.125], ["V", "8d", 0, 0, 0.5], ["O", "16h", 0, 0.0138, 0.2616]], "relaxed_in": "r²SCAN", "before_relaxation": {"source": "a calculated one from the Open Quantum Materials Database", "space_group": "I4_1/amd", "origin_choice": 2, "cell": {"a": 6.043, "c": 8.915}, "sites": [["Sc", "4a", 0, 0.75, 0.125], ["V", "8d", 0, 0, 0.5], ["O", "16h", 0, 0.0112, 0.2617]]}}, "values": {"formation_energy_eV_per_atom": -2.949, "energy_above_hull_meV_per_atom": 34, "cohesive_energy_eV_per_atom": 6.48, "band_gap_eV": 0.0, "states_at_fermi_level_per_eV_per_atom": 0.15, "unenhanced_sommerfeld_coefficient_mJ_per_K2_per_mol_of_atoms": 0.35, "density_g_per_cm3": 4.45, "volume_Å3_per_atom": 11.25, "magnetic_order": "antiferromagnetic", "kind_of_order_is_decided_in_this_method": true, "net_moment_μB_per_formula_unit": 0.0, "dimensions_of_bonding": 3, "is_polar": false, "nearest_neighbours_Å": {"Sc–O": 1.98, "V–O": 2.06}, "neighbours": {"Sc": "4 O at 1.98 Å [ScO₄ tetrahedron, angles 105 to 112°]", "V": "6 O (4 at 2.06 and 2 at 2.10 Å) [VO₆ octahedron, angles 86 to 94°]", "O": "1 Sc at 1.98 Å and 3 V (2 at 2.06 and 1 at 2.10 Å)"}, "shortest_distances_of_other_pairs_Å": {"V–V": 2.99, "Sc–V": 3.52, "Sc–Sc": 3.71}, "lowest_mixture_of_other_formulas": [{"formula": "V5O6", "space_group": "C2/m", "share_of_atoms": 0.524, "formation_energy_eV_per_atom": -2.462, "structure_is_from": "our own calculations"}, {"formula": "Sc2O3", "space_group": "Ia-3", "share_of_atoms": 0.357, "formation_energy_eV_per_atom": -3.857, "structure_is_from": "the Materials Project"}, {"formula": "V2O3", "space_group": "C2/c", "share_of_atoms": 0.119, "formation_energy_eV_per_atom": -2.653, "structure_is_from": "the Materials Project"}], "energy_above_that_mixture_meV_per_atom": 34}, "notes_on_the_results": {"notes": ["The states at the Fermi level are averaged over about 0.1 eV. Its bands overlap so little that this average may be what gives it most of them, so they and the Sommerfeld coefficient are only rough.", "Through its 4 O, Sc shares corners with 12 V. Through its 6 O, V shares edges with 6 V, and corners with 6 Sc.", "It has no gap, as the valence and conduction bands overlap, by at least 0.07 eV."]}, "run_times": {"relaxation_and_ground_state": ["The learned potential PET-OMat, first guess at the structure, which DFT may not use (14 atoms): 9 s on 4 vCPUs (Intel Xeon).", "r²SCAN single point, 8 runs: from 6 s (14 atoms, 200 k-points, light settings) to 68 s (28 atoms, 100 k-points, spin-polarised, light settings) on 4 vCPUs, summing to 3.0 min.", "r²SCAN single point, 6 runs (spin-polarised): from 4 s (14 atoms, 200 k-points, light settings) to 60 s (28 atoms, 216 k-points) on 16 vCPUs, summing to 1.9 min.", "r²SCAN relaxation, 2 runs (14 atoms, spin-polarised): 31 s (6×6×6 k-mesh, 7 steps) and 56 s (245 k-points, 5 steps) on 4 vCPUs.", "r²SCAN relaxation, 4 runs (spin-polarised): from 12 s (14 atoms, 432 k-points, 2 steps) to 2.4 min (28 atoms, 72 k-points, 7 steps) on 16 vCPUs, summing to 3.3 min.", "r²SCAN single point with band energies, 3 runs (14 atoms, 245 k-points, spin-polarised): from 15 s (bands at 9 k-points) to 35 s (bands at 156 k-points) on 4 vCPUs, summing to 77 s.", "r²SCAN single point with band energies (14 atoms, 245 k-points, bands at 760 k-points, spin-polarised): 28 s on 16 vCPUs (AMD EPYC).", "Together these used 1.9 vCPU-hours."]}}